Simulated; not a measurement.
{"formula": "SrCaO2", "space_group": "R-3m", "property": "spin–orbit splittings at the band edges", "method": {"name": "r²SCAN with spin–orbit coupling", "program": "dft", "known_error": "In our tests on 11 semiconductors with no atom heavier than tellurium, r²SCAN's split-off energies were typically 5% under the measured ones (in Carrier and Wei, arXiv:cond-mat/0403409), while its gaps are usually too narrow, and its spin splittings have had only one test against measurement (Sakano et al., arXiv:1205.3005)."}, "notes": ["The bands, and so the gap, were made self-consistent with spin–orbit coupling, with no atom moved.", "The crystal has an inversion, which with time reversal keeps every level twofold, so no band's spins are split.", "Coordinates of k are in the reciprocal axes of the conventional cell.", "The remaining notes are on the crystal's structure and ground state.", "The gap in r²SCAN is typically 20 to 30% too narrow, by our tests."], "caution": "The crystal's structure or ground state is in some doubt; see the notes after the results.", "values": {"r²SCAN_gap_without_the_coupling_eV": 3.9, "r²SCAN_gap_with_the_coupling_eV": 3.89, "valence_top_at": "Γ", "conduction_bottom_at": "zone-boundary point k = (0, 0.5, 1)", "valence_split_off_energy_eV": 0.051, "valence_spin_splitting_meV": 0, "valence_spin_splitting_coefficient_α_eV_Å": 0, "conduction_spin_splitting_meV": 0, "conduction_spin_splitting_coefficient_α_eV_Å": 0}, "structure": {"cell": {"a": 3.517, "c": 17.289}, "sites": [["Sr", "3a", 0, 0, 0], ["Ca", "3b", 0, 0, 0.5], ["O", "6c", 0, 0, 0.2451]], "relaxed_in": "r²SCAN", "starting_structure": "a calculated one from the Alexandria database"}, "ground_state": {"method": "r²SCAN", "program": "dft", "energy_above_hull_meV_per_atom": 28, "magnetic_order": "none"}, "notes_on_the_results": {"notes": ["Without the coupling, the valence edge at Γ has three levels within 22 meV. With it, the second pair of levels there lies 18 meV lower than the first, and the third 62 meV lower. That fits one threefold level which the crystal field has split, with a split-off energy of 51 meV, though the levels' orbitals weren't examined.", "Without the coupling, the conduction edge isn't a threefold level that lies clear of the other bands, so it gets no split-off energy.", "The remaining notes are on the crystal's structure and ground state.", "Learned potentials relaxed some other structures of this formula and put them higher, and DFT didn't calculate them, so one may still be lower."]}, "run_times": {"this_property": ["r²SCAN+SOC single point with band energies (4 atoms, 196 k-points, with a search for the band edges): 14 s on 4 vCPUs (AMD EPYC)."]}}